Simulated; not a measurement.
{"formula": "Pb3(B3O7)(NO3)", "space_group": "Pnma", "property": "the gap in a hybrid made for molecules, with unscreened exchange at long range", "method": {"name": "a long-range corrected hybrid, starting from the crystal as relaxed in r²SCAN", "program": "dft", "settings": {"hybrid": "CAM-B3LYP"}, "run_in": "CAM-B3LYP", "as_run": ["The DFT code calculated the crystal as relaxed in r²SCAN, with no atom moved, in CAM-B3LYP, which has 19% exact exchange at short range and 65% at long range, with parameters fitted to molecules."], "in_general": "CAM-B3LYP (Yanai et al., 2004) and LC-ωPBE (Vydrov and Scuseria, 2006) lack a crystal's screening. Spin–orbit coupling and zero-point motion are left out. Allowing for those, in our tests CAM-B3LYP's gaps were 1 to 3 eV too wide in semiconductors and main-group oxides, and LC-ωPBE's 4 to 5, reaching 5 and 7 with partly filled d shells. CAM-B3LYP was within about 1 eV in alkali halides and alkaline-earth fluorides. The DFT code gives the levels and the moments. Our own scripts find the band edges, taking levels between the k-mesh's points from a like hybrid of shorter range.", "caveats": ["Spin–orbit coupling, which is left out, may narrow this gap. In our tests on 186 insulators with lead, pooled over methods from PBE and r²SCAN to hybrids and G₀W₀, it took 0.3 eV off the gap in the median, and up to 1.4."]}, "notes": ["The DFT code calculated the crystal as relaxed in r²SCAN, with no atom moved, in CAM-B3LYP, which has 19% exact exchange at short range and 65% at long range, with parameters fitted to molecules."], "values": {"band_gap_by_CAM-B3LYP_in_eV": 7.46}, "structure": {"cell": {"a": 10.392, "b": 7.987, "c": 11.162}, "sites": [["Pb", "4c", 0.2248, 0.25, 0.0387], ["Pb", "8d", 0.0802, 0.5206, 0.768], ["B", "4c", 0.1581, 0.25, 0.3046], ["B", "8d", 0.1243, 0.0982, 0.4969], ["N", "4c", 0.3863, 0.25, 0.5866], ["O", "4c", 0.0512, 0.25, 0.218], ["O", "4c", 0.1055, 0.25, 0.5559], ["O", "4c", 0.2801, 0.25, 0.2377], ["O", "4c", 0.3712, 0.25, 0.6977], ["O", "8d", 0.1038, 0.6137, 0.0308], ["O", "8d", 0.1216, 0.5448, 0.5628], ["O", "8d", 0.1519, 0.0958, 0.3772]], "relaxed_in": "r²SCAN", "starting_structure": "a measured one from the Crystallography Open Database"}, "notes_on_the_results": {"notes": ["Band gap (CAM-B3LYP): 7.46 eV, direct, at Γ. The nitrate ion also absorbs light near 4.1 eV, by an excitation within the ion, which a band gap leaves out (in water at 303 nm: Holliman et al., 2017, Sci. Rep. 7, 11105). Spin–orbit coupling, which is left out, may narrow this gap. In our tests on 186 insulators with lead, pooled over methods from PBE and r²SCAN to hybrids and G₀W₀, it took 0.3 eV off the gap in the median, and up to 1.4. r²SCAN's own gap is 3.52 eV, from Γ to the zone-boundary point k = (0.5, 0, 0.5), and its least direct gap is 3.56 eV. Here k is in the reciprocal axes of the conventional cell."]}, "run_times": {"this_calculation": ["CAM-B3LYP single point (68 atoms, 8 k-points): 5.2 min on 32 vCPUs (Intel Xeon).", "The DFT code, double-range-separated hybrid single point with band energies (68 atoms, 8 k-points, bands at 4 k-points): 4.8 min on 32 vCPUs (AMD EPYC).", "Together these used 5.3 vCPU-hours."]}}